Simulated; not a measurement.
{"formula": "Sc5As4S", "space_group": "Immm", "property": "Bader charges", "method": {"name": "r²SCAN, with Bader's analysis of the density", "program": "our DFT code", "known_error": "In our tests on over 100 crystals, our DFT code's and VASP's mean charges of an element differed by 0.01 e in the median, and by about 0.3 e at most, in perchlorates, where our DFT code's match a calculation with all the electrons."}, "notes": ["A Bader charge is not an oxidation state: in a salt it's usually smaller, and in an alloy it also counts how the atoms share the space.", "Our own script averages the atoms' charges, and gives any maximum of the density on a bond between two like atoms of a non-metal or metalloid to those atoms.", "Electrons between the atoms, as in an electride, count as an atom's unless the density has a maximum there."], "values": {"mean_charges_e": {"Sc": 1.68, "As": -1.72, "S": -1.49}, "mean_basin_volumes_Å3": {"Sc": 11.0, "As": 29.6, "S": 26.5}}, "structure": {"cell": {"a": 3.839, "b": 5.425, "c": 19.173}, "sites": [["Sc", "2a", 0, 0, 0], ["Sc", "4i", 0, 0, 0.2001], ["Sc", "4i", 0, 0, 0.3998], ["As", "4j", 0.5, 0, 0.0989], ["As", "4j", 0.5, 0, 0.3014], ["S", "2d", 0.5, 0, 0.5]], "relaxed_in": "r²SCAN", "starting_structure": "a calculated one from the Alexandria database"}, "ground_state": {"method": "r²SCAN", "program": "our DFT code", "energy_above_hull_meV_per_atom": 3, "magnetic_order": "none"}, "run_times": {"this_property": ["Our DFT code, r²SCAN single point with Bader charges (10 atoms, 480 k-points): 30 s on 4 vCPUs (AMD EPYC)."]}}